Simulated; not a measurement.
{"film": "amorphous In–Ga–Zn oxide (In:Ga:Zn = 2:3:1)", "defect": "one H in an oxygen vacancy", "method": "Plane-wave PAW DFT in VASP 6.6.1, with the potentials In_d, Ga_d_GW, Zn, O and H, at 450 eV, in a periodic amorphous cell of about 72 metal atoms, made self-consistent at the one k-point (¼, ¼, ¼). Each run begins with a rough one in PBEsol, which in a charged cell gives a BRMIX warning, as it starts from neutral atoms. Every run is a single point at a structure that r²SCAN relaxed in our DFT code, in a cell that a learned potential had quenched. A defect's structure is a minimum from a search about one site. It needn't be the lowest there, nor its charge the stable one. The cell has one defect for about 100 O, and a uniform background cancels any charge. Its O are matched to the perfect film's by the least movement, which also names any vacant site, and a distance from the defect is from the nearest of that site and its H. r²SCAN and LAK are meta-GGAs, and HSE06 is a screened hybrid. A quadrupole coupling, as NMR sees it, is C_Q = eQV_zz/h, where V_zz is the largest principal value in size of the electric field gradient at the nucleus, with the atoms at rest and no spin. η is that tensor's asymmetry, from 0 to 1, and near 1 the sign of C_Q means little. Q is 2.85783 for ²H, −25.58 for ¹⁷O, 772 for ¹¹⁵In, 107 for ⁷¹Ga and 122 for ⁶⁷Zn, in mb (Pyykkö, Mol. Phys. 116, 1328, 2018), the last good to 8%. The cores are frozen, so their polarisation is left out. The atoms described are any H, any hydroxyl's O, the nearest metal to any H on metal and, where electrons are trapped, the nearby metal or pair of metals whose spheres gain most s electrons in r²SCAN. Beside an H, those must also match the metals that hold the electrons in our DFT code. If that leaves no O or no metal, the most changed one is added, which is that within 4 Å whose 1s level the defect moves most, up or down. In, Ga and Zn count as bonded to O within 2.65, 2.35 and 2.5 Å, and to H within 2.45, 2.2 and 2.25, and H to O within 1.3.", "film's_making": "The film is modelled by 8 cubic, periodic and stoichiometric cells of 174 atoms, with no surface and no hydrogen of their own. A learned potential cooled each from a melt, at 10 K/ps from 1,900 to 700 K, at no pressure. r²SCAN relaxed the cells to zero pressure, though a cube keeps a shear stress of about 1 GPa, and aged them: it put a vacancy (neutral, and +2) or a proton at each O, or a hydride beside each metal atom, relaxed, undid that and relaxed again, and kept any form that was over 0.04 eV lower with no O–O or metal–metal bond. A wider search can still find lower ones. A sputtered or ALD film isn't made so, and its structure may differ.", "known_errors": "Against PySCF's r²SCAN with all electrons in 11 small molecules, the gradients at In, Ga and Zn were on average 10 to 12% too small with the usual potentials, and 2 to 4% with semicore ones, which free the next s and p shells. With either they were about 4% too small at O, and 3% too large at H. In four cells of amorphous InGaZnO₄, semicore potentials raised In's by 10%, Ga's by 9% and Zn's by 4%. No value here is corrected for that. In five defects' cells with the usual potentials, a cutoff of 600 eV or four k-points moved an element's in r²SCAN by under 1% on average. No larger cell was tried, and no second code has repeated a film.", "lab_check": "Against seven measured couplings of Zn, Ga and O in crystalline oxides and hydroxides, r²SCAN's median miss was 20%, which misses our bar of 15%, LAK's 20% and HSE06's 18%. r²SCAN's were 20 to 26% too small at three Ga, 43% at the one Zn, and up to 17% too large at three O. With semicore potentials, which we tried afterwards, its median miss was 18%. We found none at In or H, or in a film.", "series": "Quadrupole couplings: single H atoms in oxygen vacancies in amorphous In–Ga–Zn oxide (In:Ga:Zn = 2:3:1)", "cell": {"name": "cell 4, site 168", "atoms_with_no_defect": "In24 Ga36 Zn12 O102", "side_Å": 13.04, "film's_density_g/cm³": 5.81}, "charge": "+1", "hydrogen_is": "H on metal", "metals_about_the_vacant_site_in_the_perfect_film": "In2Ga", "atoms_within_4_Å_of_the_defect_or_described_below,_by_their_numbers_in_this_cell,_xyz_in_Å": "the vacant site: -0.35 0.33 -0.17; H 173: 0.00 0.00 0.00; Ga 50: -0.76 -1.49 -0.03; In 21: 1.00 1.34 0.73; O 170: -1.83 1.59 0.99; In 7: -2.64 1.18 -0.90; O 126: -2.32 -1.13 -0.88; O 140: 0.48 -2.50 -0.78; O 114: 1.23 2.31 -1.13; O 141: -1.30 -1.74 1.77; O 72: -1.41 1.58 -2.47; Ga 30: 0.43 1.53 -2.64; O 100: 2.65 0.25 1.35; Zn 64: -2.16 0.17 2.26; O 82: 0.84 -0.19 -3.14; Zn 61: 1.64 -1.76 -2.20; O 148: 3.14 -0.99 -1.31; O 104: -0.67 0.59 3.47; O 81: 1.54 2.53 2.24; Ga 42: 3.78 -0.82 0.36; In 16: 0.13 -1.28 3.74", "nuclei": [{"nucleus": "²H of atom 173", "is": "an H on metal", "neighbours_(and_how_many_O_each_metal_has)": "Ga at 1.67 Å (3 O), In at 1.82 Å (3 O); nearest O at 2.62 and 2.67 Å", "C_Q_MHz": {"r²SCAN": 0.097, "LAK": 0.1, "HSE06": 0.1}, "η": {"r²SCAN": 0.09, "LAK": 0.08, "HSE06": 0.09}}, {"nucleus": "¹⁷O of atom 170", "is": "the most changed O within 4 Å", "neighbours_(and_how_many_O_each_metal_has)": "Zn at 1.93 Å (4 O), In at 2.10 Å (5 O), In at 2.16 Å (5 O)", "from_the_defect_Å": 2.26, "in_the_perfect_film": "Zn at 1.88 Å (4 O), In at 2.07 Å (5 O), In at 2.09 Å (6 O)", "moved_from_there_Å": 0.64, "in_the_perfect_film_in_r²SCAN": {"C_Q_MHz": 6.01, "η": 0.55}, "C_Q_MHz": {"r²SCAN": 3.12, "LAK": 2.87, "HSE06": 3.3}, "η": {"r²SCAN": 0.68, "LAK": 0.69, "HSE06": 0.71}}, {"nucleus": "⁷¹Ga of atom 50", "is": "the nearest metal to an H on metal", "neighbours": "O at 1.78, 1.81 and 1.90 Å; H at 1.67 Å; nearest metal Ga at 3.09 Å", "from_the_defect_Å": 1.67, "in_the_perfect_film": "O at 1.79, 1.82, 1.83 and 1.95 Å; nearest metal Ga at 3.13 Å", "moved_from_there_Å": 0.06, "in_the_perfect_film_in_r²SCAN": {"C_Q_MHz": -17.8, "η": 0.81}, "C_Q_MHz": {"r²SCAN": -25.3, "LAK": -25.2, "HSE06": -26.9}, "η": {"r²SCAN": 0.92, "LAK": 0.92, "HSE06": 0.92}}], "other_atoms_within_4_Å": {"columns": "the atom (and its neighbours), its distance from the defect in Å, C_Q in MHz in the perfect film in r²SCAN, the same here in r²SCAN, LAK and HSE06, and η here in r²SCAN", "rows": ["In 21 (3 O and 1 H, was 4 O) 1.82 -315 -298 -295 -315 0.93", "In 7 (5 O, was 6 O) 2.55 256 236 236 248 0.76", "O 126 (InGa2) 2.56 5.41 6.15 5.74 6.41 0.35", "O 140 (GaZn2) 2.67 5.50 5.76 5.34 5.96 0.64", "O 114 (InGa2) 2.71 5.33 5.97 5.55 6.21 0.15", "O 141 (InGa2Zn) 2.80 2.79 3.14 2.94 3.30 0.39", "O 72 (InGaZn) 2.83 5.25 5.88 5.45 6.09 0.54", "Ga 30 (4 O) 2.85 11.3 6.1 6.2 6.4 0.87", "O 100 (In2Ga) 2.99 4.15 4.20 3.75 4.51 0.54", "Zn 64 (4 O) 3.03 21.6 -22.7 -22.9 -23.7 0.94", "O 82 (Ga2Zn) 3.24 5.73 5.72 5.29 5.94 0.39", "Zn 61 (4 O) 3.26 5.0 5.4 5.4 5.6 0.91", "O 148 (GaZn2) 3.54 4.67 4.82 4.39 5.04 0.64", "O 104 (InGaZn) 3.59 -5.47 -5.13 -4.84 -5.38 0.78", "O 81 (In3) 3.71 5.95 6.12 5.70 6.37 0.25", "Ga 42 (4 O) 3.89 -9.9 -10.2 -10.2 -10.8 0.46", "In 16 (5 O) 3.95 318 336 333 352 0.60"]}, "run_times": ["r²SCAN ground state, with core levels and field gradients, in VASP, 2 runs (174 atoms): 542 to 665 s each on 16 vCPUs (Intel Xeon).", "LAK ground state, with core levels and field gradients, in VASP (174 atoms): 841 s on 16 vCPUs (AMD EPYC).", "HSE06 ground state, with core levels and field gradients, in VASP (174 atoms): 3,466 s on 16 vCPUs (AMD EPYC)."]}